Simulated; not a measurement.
{"formula": "GaNH2", "space_group": "P3m1", "property": "Bader charges", "method": {"name": "r²SCAN+rVV10, with Bader's analysis of the density", "program": "our DFT code", "known_error": "In our tests on over 100 crystals, our DFT code's and VASP's mean charges of an element differed by 0.01 e in the median, and by about 0.3 e at most, in perchlorates, where our DFT code's match a calculation with all the electrons."}, "notes": ["Sites are numbered by element in the order of the structure's list, and are given only where an element's atoms differ by 0.05 e or more.", "A Bader charge is not an oxidation state: in a salt it's usually smaller, and in an alloy it also counts how the atoms share the space.", "Our own script averages the atoms' charges, and gives any maximum of the density on a bond between two like atoms of a non-metal or metalloid to those atoms.", "The remaining notes are on the crystal's structure and ground state.", "The gap in r²SCAN+rVV10 is typically 20 to 30% too narrow, by our tests."], "values": {"mean_charges_e": {"Ga": 1.53, "N": -1.49, "H": -0.02}, "charges_of_unlike_sites_e": {"H1": -0.43, "H2": 0.4}, "mean_basin_volumes_Å3": {"Ga": 11.0, "N": 14.6, "H": 7.5}}, "structure": {"cell": {"a": 3.183, "c": 4.639}, "sites": [["Ga", "1a", 0, 0, 0], ["N", "1b", "1/3", "2/3", 0.1388], ["H", "1a", 0, 0, 0.6624], ["H", "1b", "1/3", "2/3", 0.359]], "relaxed_in": "r²SCAN+rVV10", "starting_structure": "a calculated one from the Alexandria database"}, "ground_state": {"method": "r²SCAN+rVV10", "program": "our DFT code", "energy_above_hull_meV_per_atom": 0, "magnetic_order": "none"}, "run_times": {"this_property": ["Our DFT code, r²SCAN+rVV10 single point with Bader charges (4 atoms, 1,125 k-points): 6 s on 4 vCPUs (Intel Xeon)."]}}